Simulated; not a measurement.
{"formula": "MgGeO3", "space_group": "C2/c", "property": "orbital make-up of the electronic states", "method": {"name": "r²SCAN, with Löwdin's projections of the states", "program": "our DFT code", "known_error": "In our tests on 61 crystals, our DFT code and VASP agreed within 0.05 eV on a centre and 1 point on a share nine times in ten, but another choice of orbitals often changes a share by 10 to 60% of itself, and typically moves a centre by 0.1 eV, or by 0.3 for an early metal's d and 0.7 for a metal's p."}, "notes": ["Our DFT code projects the states on free atoms' orbitals, made orthogonal by Löwdin's method, and our own script averages over energy, so counts and shares are approximate.", "A shell's centre is the mean energy of the middle 80% of its filled states, over all its element's atoms, and its marks are the means around their 10% and 90% points. Its count includes its share of the bonds, so a formally empty shell has one too.", "What a shell has below the lowest energy that is counted, as in the 2s bands of N, O and F, is left out, so its count can be short.", "Energies are from the valence-band top, and states are counted down to −12 eV, or −17 for Ge 4s. A shell may have gaps between its marks, so its centre is a mean and needn't be a level. Weight in a distant band can pull a mark far out, and the centre too.", "The shares of the highest filled and the lowest empty state are means over any states that are degenerate with them. Those within 0.3 eV can differ, since a flatter band nearby can outweigh that state.", "The remaining notes are on the crystal's structure and ground state.", "The gap in r²SCAN is typically 20 to 30% too narrow, by our tests."], "caution": "Some of these results are doubtful; see the notes after them.", "values": {"filled_shells": {"Ge 4s": {"electrons_per_atom": 0.5, "centre_eV": -7.52, "lower_mark_eV": -8.4, "upper_mark_eV": -5.5}, "Ge 4p": {"electrons_per_atom": 1.0, "centre_eV": -4.42, "lower_mark_eV": -6.2, "upper_mark_eV": -2.4}, "O 2p": {"electrons_per_atom": 5.2, "centre_eV": -2.68, "lower_mark_eV": -5.8, "upper_mark_eV": -0.9}}, "shares_within_0.3_eV_of_the_valence_band_top_percent": {"O 2p": 97, "Ge 4p": 1, "the rest": 2}, "shares_within_0.3_eV_of_the_conduction_band_bottom_percent": {"Ge 4s": 32, "O 2p": 15, "Ge 4p": 2, "the rest": 51}, "shares_of_the_highest_filled_state_percent": {"O 2p": 98, "Ge 4p": 1, "the rest": 1}, "shares_of_the_lowest_empty_state_percent": {"Ge 4s": 32, "O 2p": 12, "Ge 4p": 1, "the rest": 55}}, "structure": {"cell": {"a": 9.603, "b": 8.932, "c": 5.162, "beta": 100.84}, "sites": [["Mg", "4e", 0, 0.0925, 0.25], ["Mg", "4e", 0, 0.7304, 0.25], ["Ge", "8f", 0.1997, 0.4052, 0.29], ["O", "8f", 0.116, 0.0904, 0.6309], ["O", "8f", 0.1172, 0.2566, 0.1182], ["O", "8f", 0.1389, 0.4302, 0.5982]], "relaxed_in": "r²SCAN", "starting_structure": "a measured one from the Crystallography Open Database"}, "ground_state": {"method": "r²SCAN", "program": "our DFT code", "energy_above_hull_meV_per_atom": 0, "magnetic_order": "none"}, "notes_on_the_results": {"notes": ["The rest of the states lies in shells that aren't named, such as most elements' outer s, or in no orbital, as between the atoms. At the conduction-band bottom it is so large that the named shells are a poor description. Most metals' empty p shells aren't projected on, so their neighbours' counts and shares take in part of that weight."]}, "run_times": {"this_property": ["Our DFT code, r²SCAN single point with density of states (20 atoms, 80 k-points, 891-point k-mesh for the density of states): 32 s on 16 vCPUs (AMD EPYC)."]}}